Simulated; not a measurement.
{"property": "migration barrier, by several methods", "host": "La2O3", "host_structure": "hexagonal", "defect": "interstitial Au", "charge": -1, "unpaired_electrons": 0, "definition": "The highest point of the lowest path that was found on which the guest can travel without end in at least one direction, counted from the defect's lowest form (a form is a relaxed local minimum), at a fixed charge and spin. As for diffusion in equilibrium, the path needn't pass through that form, though a guest that starts there has to get out of it first. The guest may take a host atom's site while that atom stays beside it (within 3.3 Å for the lowest form, unless the path has a lower one, and about 4.7 Å on the way, or 0.3 Å more in the larger cell). It leaves out the energy to form the defect, and any trapping at others. That path is r²SCAN's, for travel within the (0 0 1) plane. A rough first look in r²SCAN tried the charges +3, +1 and −1. This one was taken as the lowest of those over part of the gap. It needn't be the stable one at a given Fermi level.", "in_every_method": "The structures are r²SCAN's, in fixed supercells on the host's r²SCAN lattice, and the other methods' values are at those. A method shares the doubts of those that it builds on. There is no zero-point, thermal or spin–orbit term, and the two functionals have no added dispersion term. The values are for supercells with no spin polarisation, and a state with opposite moments on two parts of the defect can be lower. A charged cell has a uniform background, and no correction, which would nearly cancel in a barrier.", "check_against_measurements": "The only measured barriers of interstitials in oxides were of H, Li and He in TiO₂, SnO₂ and In₂O₃. The methods agreed far better with each other than with those. The search can miss a lower form or path, which no later method would mend, and a measured barrier can include trapping or be along a harder direction.", "methods": [{"method": "r²SCAN", "program": "dft", "how": "Plane-wave PAW DFT, on the host's r²SCAN lattice, with the supercell fixed and all atoms free. Forms were relaxed from many starts and joined by climbing-image elastic bands, in r²SCAN at 420 eV, in 90 sites with one mean-value k-point. The search then went on from its low forms and hops in 240 sites with the Γ point. In all it took 111 relaxations and 99 bands in r²SCAN. r²SCAN's barrier is from single points on the deciding structures, at 520 eV with one mean-value k-point. Those runs were made earlier, and aren't among the times below.", "known_error": "It missed 5 measured barriers in oxides by 0.42 eV on average (at worst 1.16 too low).", "doubts": ["Some of these results are doubtful; see the notes after them."], "barrier_eV": 0.88, "notes_on_the_results": {"doubts": ["In r²SCAN a form with the displaced host atom further from the guest, or the host further rearranged, lies up to 0.2 eV below the lowest compact form. It isn't the zero here, so the barrier may be too low by that much, or the defect may break up before it travels."]}}, {"method": "HSE06", "program": "dft", "how": "r²SCAN's value, plus the change from r²SCAN to HSE06 in self-consistent single points, in 90 sites at 520 eV with one mean-value k-point.", "known_error": "It missed 5 measured barriers in oxides by 0.44 eV on average (at worst 1.17 too low).", "barrier_eV": 0.91}, {"method": "RPA+ on r²SCAN's orbitals", "program": "dft", "how": "r²SCAN's value, plus the change from r²SCAN to exact exchange with random-phase correlation and a local short-range correction, evaluated once on r²SCAN's orbitals. That is for the whole cell of 90 sites at 500 eV, without the cores' correlation, at the one k-point (½, ½, 0).", "known_error": "It missed 5 measured barriers in oxides by 0.47 eV on average (at worst 1.16 too low). Another k-point moved its change by up to 0.24 eV in a test with a small gap, and by 0.03 or less in four others.", "barrier_eV": 0.98, "each_run_with_its_scf": ["35.4 minutes on 32 vCPUs, with 27 GiB", "39.9 minutes on 32 vCPUs, with 27 GiB"]}, {"method": "RPA+ on HSE06's orbitals", "program": "dft", "how": "HSE06's value, plus the change from HSE06 to exact exchange with random-phase correlation and a local short-range correction, evaluated once on HSE06's orbitals. That is for the whole cell of 90 sites at 500 eV, without the cores' correlation, at the one k-point (½, ½, 0).", "known_error": "It missed 5 measured barriers in oxides by 0.47 eV on average (at worst 1.16 too low). Other k-points moved its change by up to 0.05 eV in five hops in Si and Ge.", "barrier_eV": 0.96, "each_run_with_its_scf": ["52.0 minutes on 32 vCPUs, with 43 GiB", "47.5 minutes on 32 vCPUs, with 43 GiB"]}, {"method": "CCSD(T) embedded in RPA+", "program": "dft", "how": "The value in RPA+ on HSE06's orbitals, plus the change when coupled cluster with singles, doubles and perturbative triples replaces it for a region around the defect, in the same cell and at the same k-point. It keeps about 8 to 11 virtual natural orbitals for each occupied one, with an MP2 correction for more. The rest of the crystal stays in RPA+.", "known_error": "It missed 5 measured barriers in oxides by 0.46 eV on average (at worst 1.13 too low). A larger region or more virtual orbitals moved it by up to 0.03 eV in five simple closed-shell hops.", "why_null": "It wasn't run, since a region of whole shells, with all the nearest neighbours of the atoms that change, would have over about 48 occupied orbitals, the limit that was set for these machines' memory.", "barrier_eV": null}], "structures": {"about": "r²SCAN's places in the smaller cell, in Å, of the atoms near the change, at the minimum and then at the saddle, where like atoms are paired by nearness. The saddle needn't lie beside the minimum, so the arrows needn't show a single hop, and an atom's periodic image may be nearer to the guest than the place that is shown.", "unit_cell_ang": [[3.936, 0.0, 0.0], [-1.968, 3.408, 0.0], [0.0, 0.0, 6.124]], "supercell_ang": [[-5.904, 10.225, 0.0], [-5.904, -10.225, 0.0], [0.0, 6.817, 12.248]], "atoms": ["Au 0.00 0.00 0.00 → 0.98 1.03 0.00", "O -2.03 0.54 -1.98 → -1.92 0.61 -0.95", "La -3.98 1.65 -1.63 → -3.98 1.63 -1.55", "La -1.95 -1.82 -1.59 → -1.95 -1.75 -1.54", "La -0.01 1.82 -2.11 → -0.21 1.71 -2.29", "La -2.08 0.44 1.94 → -1.96 0.49 1.53", "La -1.98 0.32 -4.52 → -2.06 0.32 -4.66", "La 2.08 0.45 1.95 → 2.17 0.34 2.28", "O 2.02 0.54 -1.98 → 2.06 0.41 -2.37", "O 0.00 1.66 2.15 → -0.09 1.65 2.36", "O -4.13 -0.88 -3.19 → -3.89 -0.69 -3.08", "O 2.05 -1.73 0.91 → 2.07 -1.70 0.94", "O -2.06 -1.73 0.91 → -1.95 -1.76 0.90", "O -1.95 3.16 -3.11 → -2.15 2.83 -3.08", "O 0.00 -1.03 -3.31 → -0.39 -0.80 -3.20", "O -3.81 1.50 0.79 → -3.93 1.61 0.87", "O 3.80 1.50 0.79 → 3.89 1.45 0.94", "O 0.00 3.72 -0.78 → -0.11 3.75 -0.94", "La 1.94 -1.82 -1.59 → 1.99 -1.78 -1.53", "O 0.00 -2.99 -0.87 → 0.04 -2.90 -0.91", "La -0.01 -2.89 1.55 → 0.04 -2.91 1.54"]}, "run_times": ["r²SCAN single point, in the DFT code, 2 runs (91 atoms): 23 s each on 16 vCPUs (AMD EPYC).", "HSE06 single point, in the DFT code, 2 runs (91 atoms): 93 to 103 s each on 16 vCPUs (AMD EPYC).", "RPA+ single point on r²SCAN's orbitals, in the DFT code, 2 runs (91 atoms): 2,127 to 2,398 s each on 32 vCPUs (AMD EPYC).", "RPA+ single point on HSE06's orbitals, in the DFT code, 2 runs (91 atoms): 2,852 to 3,119 s each on 32 vCPUs (AMD EPYC)."]}